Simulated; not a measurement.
{"material": "amorphous SiO₂/largely crystalline HfO₂ with an oxide layer of 50% Al and 50% Ti, at 3.6×10¹⁴ cations/cm²", "family": "thinner and thicker dipole layers between amorphous silica and largely crystalline hafnia", "design": {"dopant": "Al", "codopant": "Ti", "share": 50, "cations": 4}, "added_cations_1e14_per_cm2": {"Al": 1.81, "Ti": 1.81}, "method": "Learned potentials made this structure. NEP89 quenched the two films, and PET-MAD relaxed them, and then, with every mass set to 25 u, melted the middle of the stack at 5000 K, held it at 3200 K for 4.5 ps, cooled it to 1400 K in 9 ps and then to 100 K, and relaxed it. r²SCAN at 500 eV (PAW, Γ point, dipole correction) then relaxed it for up to 12 steps, towards 0.12 eV/Å. Atoms tagged 0 stayed where the potentials put them, and those tagged 2 moved as one body. The undoped stacks' and crystalline oxides' values were calculated beforehand in the DFT code, with the same PAW files. A threshold shift is the vacuum step of a blank, which is the same stack with a layer of HfO₂, less this stack's. The blank's layer has as many cations as this one. What HSE06 adds to the blank is taken from a blank with eight. No cell was tested for whether bonds still join the silica to the hafnia.", "check_against_measurements": "At this dose the method failed its check. With La, Al and Y, mean shifts from the blank were 0.165 V off, where predicting no shift gives 0.166, though the three came out in the measured order. From the stack with no layer, which wasn't the check's zero, they were 0.05 V off. The measured values were interpolated or scaled from other doses, and the other elements and quantities are unchecked at this one. Measured with Al alone, in other stacks: +40 mV for each 10¹⁴/cm² (Suarez-Segovia et al., IEEE Electron Device Letters), and +0.12 V for 0.56 nm of its oxide (Zheng et al., IEEE Transactions on Electron Devices, 2022). Measured with Ti alone, in other stacks: about +0.25 V for 1 nm of its oxide (Maeng et al., Applied Physics Letters 96, 082905, 2010).", "limits": "There is no silicon channel, gate metal or fixed charge, and the layer was put at the interface by hand. The potentials have no explicit long-range electrostatics. PET-MAD's energies favour large dipoles more than r²SCAN's do, so it probably exaggerates differences between layers. The slab's free faces can set its gap. The melt's height is fixed by an assumed volume for each oxide, which the added thickness mostly repeats.", "note": "This is one small glass. Its step scatters from glass to glass by 0.6 to 1.2 V, depending on the layer, so only the mean of many is a prediction. A state's shares are as the DFT code divides it among the atoms, and another division would give other shares.", "zero_of_the_shifts": "The blank only adds HfO₂ to HfO₂, which should shift nothing, yet its vacuum step lies 0.21 ± 0.05 V from that of the stack with no layer, for an unknown cause. So the zero of these shifts is unsure by about that much, and those from the blank were mostly more negative than the measured ones.", "threshold_shift_of_all_cells_V": {"mean": 0.027, "standard_error": 0.071, "cells": 127, "mean_from_the_stack_with_no_layer": 0.244}, "r2SCAN": {"vacuum_step_hafnia_less_silica_eV": -1.449, "slab_gap_eV": 3.455, "highest_filled_state_shares": {"Si": 0.0, "O": 0.95, "Hf": 0.04, "Al": 0.0, "Ti": 0.0}, "lowest_empty_state_shares": {"Si": 0.02, "O": 0.2, "Hf": 0.0, "Al": 0.01, "Ti": 0.77}, "threshold_shift_V": -0.129, "largest_force_left_eV_per_angstrom": 0.077, "dopants": {"Al": {"effective_coordination_number": 3.85, "oxygen_bond_angstrom": 1.772, "share_of_its_oxygens_on_Si": 0.57, "share_of_its_oxygens_on_Hf": 0.43}, "Ti": {"effective_coordination_number": 4.15, "oxygen_bond_angstrom": 1.863, "share_of_its_oxygens_on_Si": 0.67, "share_of_its_oxygens_on_Hf": 0.33}}, "Si_O_Si_bridges": 38, "oxygens_on_one_Si": 20, "O_O_bonds": 0}, "structure_from_the_learned_potentials": {"cell_angstrom": [10.5, 10.5, 28.0], "elements": "Si O O O O Si O Si O O O O O O O O Si O O O O Si Si O Si Si Si Si O O O O O O O O O Si O O O Si Si O O O Si O Si Si Si Si O O Si O O O O O O O Si Si O O Si Si O Si O O O O O O O Hf O O O O O O Hf Hf Hf Hf Hf Hf Hf O O Hf Hf Hf Hf Hf Hf Hf Hf Hf Hf O O O O O Hf O O O Hf O O Hf O O O O O O O O O O O O O Hf O O Hf O O O O O Hf O O O O O O O Al O O O Ti Al O Ti O", "tags": "00000110011001011111111110001000100000011011111001110100100101001111111022111212111212111222212111111221221221112122111222122212221122221112211211111111111", "positions_angstrom": [[9.438, 1.567, 7.518], [3.667, 6.087, 7.677], [10.252, 8.343, 5.897], [7.912, 2.169, 7.67], [0.241, 3.894, 8.799], [2.318, 9.724, 17.584], [7.281, 4.456, 16.891], [0.986, 3.529, 7.425], [6.335, 0.138, 7.432], [7.202, 5.129, 11.082], [7.337, 7.685, 10.186], [3.45, 8.221, 9.2], [4.907, 9.695, 5.54], [2.141, 0.149, 12.425], [9.073, 8.654, 8.396], [1.283, 8.182, 12.413], [3.582, 5.929, 13.989], [1.383, 4.275, 16.743], [1.605, 6.49, 10.582], [7.061, 0.282, 11.07], [9.658, 0.132, 12.177], [6.396, 6.534, 10.87], [7.813, 4.891, 15.343], [3.618, 8.599, 11.686], [10.486, 6.335, 10.498], [6.342, 1.71, 7.787], [2.511, 9.424, 8.61], [1.383, 8.343, 6.1], [0.343, 7.338, 16.518], [2.467, 2.821, 7.548], [5.47, 8.047, 7.48], [5.261, 2.635, 6.971], [8.097, 1.91, 16.181], [9.355, 0.16, 6.737], [1.267, 4.969, 6.751], [10.402, 2.577, 6.662], [9.43, 6.233, 9.137], [3.481, 10.419, 5.952], [10.253, 1.352, 8.912], [1.635, 9.924, 9.897], [5.232, 6.424, 9.737], [2.72, 5.62, 6.43], [3.701, 10.137, 12.25], [9.843, 5.222, 11.514], [5.879, 1.888, 9.347], [6.073, 7.005, 12.375], [2.532, 7.354, 11.719], [7.583, 8.795, 6.152], [6.082, 9.27, 6.617], [5.864, 1.339, 10.865], [6.76, 2.663, 13.421], [8.8, 7.676, 9.574], [2.229, 6.995, 5.667], [0.399, 2.44, 11.267], [9.071, 9.065, 6.808], [2.196, 9.582, 5.382], [4.027, 4.408, 14.298], [1.453, 8.596, 7.706], [3.56, 4.339, 5.764], [10.36, 1.664, 14.303], [3.37, 10.364, 7.592], [8.712, 3.247, 10.066], [4.518, 7.212, 8.489], [3.714, 2.834, 6.451], [6.019, 2.58, 11.963], [8.517, 3.114, 12.563], [4.093, 3.064, 15.191], [8.516, 4.234, 11.322], [7.227, 9.176, 13.572], [10.235, 2.714, 9.836], [4.434, 0.6, 11.166], [3.457, 1.497, 5.521], [0.271, 9.791, 20.592], [3.775, 2.018, 20.8], [2.03, 6.128, 14.361], [2.8, 2.094, 15.162], [8.797, 9.754, 16.302], [7.274, 0.545, 22.18], [3.402, 6.267, 16.945], [7.27, 9.791, 20.593], [4.656, 6.949, 14.723], [3.99, 3.428, 16.834], [7.236, 0.483, 18.397], [5.522, 6.952, 22.611], [7.325, 5.593, 18.591], [3.773, 0.544, 22.179], [0.229, 4.078, 18.497], [7.685, 9.114, 17.756], [5.051, 0.452, 18.621], [2.022, 8.382, 21.076], [9.023, 3.136, 21.096], [9.021, 4.51, 22.565], [2.024, 1.695, 22.616], [0.649, 5.677, 15.59], [5.523, 8.382, 21.076], [2.141, 2.1, 17.047], [7.372, 2.384, 17.901], [9.835, 0.939, 16.003], [4.884, 7.56, 17.046], [3.449, 4.89, 18.304], [5.941, 0.12, 14.907], [7.272, 5.802, 22.19], [3.772, 5.802, 22.19], [5.532, 8.908, 18.67], [9.022, 6.951, 22.611], [5.521, 9.756, 22.543], [5.294, 5.761, 18.615], [2.02, 4.51, 22.565], [5.523, 3.134, 21.097], [2.123, 3.208, 18.931], [5.572, 2.499, 18.935], [1.6, 5.784, 18.83], [0.272, 5.801, 22.189], [9.438, 5.708, 18.396], [3.77, 4.542, 20.611], [0.273, 0.545, 22.179], [7.392, 1.145, 13.698], [7.087, 7.18, 17.523], [9.9, 7.917, 10.786], [0.271, 4.543, 20.61], [5.522, 4.51, 22.564], [7.273, 4.544, 20.61], [5.386, 2.242, 14.534], [0.273, 2.02, 20.8], [9.025, 9.754, 22.544], [2.021, 6.951, 22.609], [5.317, 0.729, 16.72], [3.772, 7.266, 20.794], [0.271, 7.265, 20.792], [9.023, 8.381, 21.076], [9.118, 8.39, 18.946], [1.248, 0.055, 16.666], [2.024, 3.134, 21.096], [9.023, 1.694, 22.618], [7.272, 7.265, 20.793], [7.274, 2.02, 20.802], [9.409, 4.801, 15.236], [8.826, 3.26, 18.97], [0.306, 7.302, 18.445], [5.525, 1.694, 22.618], [2.023, 9.757, 22.544], [0.143, 2.241, 17.38], [3.024, 0.614, 18.238], [3.768, 9.79, 20.591], [6.107, 8.776, 15.814], [3.444, 6.19, 12.382], [9.962, 1.925, 12.663], [7.002, 4.03, 14.255], [7.436, 6.424, 14.923], [3.492, 8.974, 16.81], [0.836, 9.744, 11.572], [7.914, 10.36, 12.49], [4.526, 10.149, 13.652], [6.375, 7.594, 14.087], [1.778, 8.714, 18.756]]}, "structure_after_r2SCAN": {"cell_angstrom": [10.5, 10.5, 28.0], "elements": "Si O O O O Si O Si O O O O O O O O Si O O O O Si Si O Si Si Si Si O O O O O O O O O Si O O O Si Si O O O Si O Si Si Si Si O O Si O O O O O O O Si Si O O Si Si O Si O O O O O O O Hf O O O O O O Hf Hf Hf Hf Hf Hf Hf O O Hf Hf Hf Hf Hf Hf Hf Hf Hf Hf O O O O O Hf O O O Hf O O Hf O O O O O O O O O O O O O Hf O O Hf O O O O O Hf O O O O O O O Al O O O Ti Al O Ti O", "tags": "00000110011001011111111110001000100000011011111001110100100101001111111022111212111212111222212111111221221221112122111222122212221122221112211211111111111", "positions_angstrom": [[9.438, 1.567, 7.518], [3.667, 6.087, 7.677], [10.252, 8.343, 5.897], [7.912, 2.169, 7.67], [0.241, 3.894, 8.799], [2.031, 9.636, 17.37], [7.056, 4.398, 16.701], [0.986, 3.529, 7.425], [6.335, 0.138, 7.432], [7.191, 5.148, 11.071], [7.308, 7.682, 10.15], [3.45, 8.221, 9.2], [4.907, 9.695, 5.54], [2.132, 0.146, 12.426], [9.073, 8.654, 8.396], [1.257, 8.187, 12.374], [3.469, 5.861, 13.882], [1.139, 4.139, 16.535], [1.57, 6.509, 10.533], [6.984, 0.236, 10.994], [9.606, 0.135, 12.111], [6.371, 6.536, 10.844], [7.631, 4.883, 15.195], [3.591, 8.594, 11.674], [10.456, 6.344, 10.496], [6.342, 1.71, 7.787], [2.511, 9.424, 8.61], [1.383, 8.343, 6.1], [0.106, 7.227, 16.323], [2.467, 2.821, 7.548], [5.47, 8.047, 7.48], [5.261, 2.635, 6.971], [7.718, 1.724, 16.0], [9.355, 0.16, 6.737], [1.267, 4.969, 6.751], [10.402, 2.577, 6.662], [9.43, 6.233, 9.137], [3.481, 10.419, 5.952], [10.253, 1.352, 8.912], [1.632, 9.924, 9.894], [5.219, 6.398, 9.714], [2.72, 5.62, 6.43], [3.692, 10.13, 12.228], [9.83, 5.222, 11.512], [5.829, 1.893, 9.313], [5.997, 7.032, 12.322], [2.498, 7.36, 11.669], [7.583, 8.795, 6.152], [6.082, 9.27, 6.617], [5.793, 1.304, 10.805], [6.649, 2.651, 13.313], [8.782, 7.67, 9.563], [2.229, 6.995, 5.667], [0.365, 2.442, 11.266], [9.071, 9.065, 6.808], [2.196, 9.582, 5.382], [3.913, 4.34, 14.168], [1.453, 8.596, 7.706], [3.56, 4.339, 5.764], [10.217, 1.641, 14.266], [3.37, 10.364, 7.592], [8.7, 3.265, 10.036], [4.518, 7.212, 8.489], [3.714, 2.834, 6.451], [5.926, 2.57, 11.862], [8.462, 3.12, 12.516], [3.938, 2.983, 15.041], [8.497, 4.245, 11.298], [7.24, 9.152, 13.537], [10.222, 2.72, 9.827], [4.365, 0.57, 11.089], [3.457, 1.497, 5.521], [-0.016, 9.681, 20.392], [3.488, 1.907, 20.6], [1.894, 6.027, 14.18], [2.645, 2.019, 14.957], [8.466, 9.684, 16.18], [6.987, 0.435, 21.981], [3.122, 6.171, 16.767], [6.982, 9.68, 20.394], [4.513, 6.888, 14.656], [3.76, 3.35, 16.667], [6.928, 0.422, 18.252], [5.234, 6.842, 22.412], [7.038, 5.514, 18.428], [3.486, 0.433, 21.979], [-0.059, 3.975, 18.299], [7.363, 9.037, 17.648], [4.732, 0.382, 18.483], [1.735, 8.272, 20.876], [8.736, 3.025, 20.896], [8.733, 4.399, 22.366], [1.736, 1.585, 22.416], [0.49, 5.591, 15.396], [5.235, 8.272, 20.876], [1.866, 2.034, 16.798], [7.04, 2.308, 17.726], [9.554, 0.838, 15.875], [4.595, 7.48, 16.844], [3.178, 4.784, 18.123], [5.969, 0.16, 14.903], [6.984, 5.691, 21.991], [3.484, 5.692, 21.99], [5.229, 8.846, 18.507], [8.734, 6.84, 22.412], [5.234, 9.646, 22.343], [5.016, 5.617, 18.451], [1.733, 4.399, 22.365], [5.236, 3.023, 20.897], [1.842, 3.098, 18.725], [5.268, 2.449, 18.772], [1.303, 5.674, 18.609], [-0.016, 5.691, 21.989], [9.156, 5.607, 18.214], [3.483, 4.431, 20.411], [-0.014, 0.435, 21.98], [7.321, 1.147, 13.547], [6.764, 7.105, 17.401], [9.843, 7.907, 10.806], [-0.016, 4.433, 20.41], [5.235, 4.4, 22.365], [6.985, 4.433, 20.41], [5.293, 2.214, 14.444], [-0.015, 1.91, 20.601], [8.738, 9.644, 22.344], [1.734, 6.841, 22.41], [5.041, 0.71, 16.598], [3.485, 7.155, 20.595], [-0.016, 7.154, 20.593], [8.735, 8.27, 20.877], [8.834, 8.28, 18.76], [0.956, -0.045, 16.448], [1.737, 3.024, 20.896], [8.736, 1.584, 22.418], [6.985, 7.154, 20.594], [6.987, 1.909, 20.602], [9.225, 4.73, 15.097], [8.536, 3.142, 18.767], [0.018, 7.201, 18.245], [5.238, 1.584, 22.419], [1.736, 9.646, 22.345], [-0.154, 2.141, 17.203], [2.726, 0.525, 18.02], [3.48, 9.68, 20.392], [5.905, 8.762, 15.719], [3.414, 6.172, 12.286], [9.875, 1.915, 12.615], [6.83, 4.066, 14.07], [7.31, 6.441, 14.845], [3.21, 8.886, 16.603], [0.823, 9.767, 11.563], [7.858, 10.326, 12.401], [4.592, 10.146, 13.576], [6.267, 7.644, 14.025], [1.486, 8.63, 18.544]]}, "run_times": ["melt and quench of 2 cells with the learned potential PET-MAD, 64 runs (155 atoms): 1,878 to 4,129 s each on 4 vCPUs (AMD EPYC, Intel Xeon).", "r²SCAN relaxation, 128 runs (155 atoms): 105 to 705 s each on 16 vCPUs (AMD EPYC, Intel Xeon).", "HSE06 single point, 4 runs (155 atoms): 358 to 824 s each on 16 vCPUs (AMD EPYC, Intel Xeon)."]}